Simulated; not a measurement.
{"formula": "Ni2IrSb6", "space_group": "P-31m", "property": "optical response and colour of a metal", "method": {"name": "r²SCAN", "program": "dft", "known_error": "In our tests on 21 metals, its reflectance near 633 nm missed the measured one by 4 percentage points in the median, but by 19 to 28 in copper, TiN and AuAl₂, and in an earlier test by 38 in VN."}, "notes": ["The spectrum is that of independent particles, without local fields or spin–orbit coupling. The free electrons' damping isn't calculated, but taken as 0.1 eV. The transitions between bands are smeared by 0.1 eV, and their lifetimes, which would smooth peaks and dips, are left out.", "A reflectance is a flat surface's at normal incidence, and the colour is that of its mirror reflection in daylight. They and ε are means over polarisations. The film is free-standing and has that mean ε, and the sunlight is AM1.5G. The sphere is far smaller than the wavelength, and a value for a range is a mean over photon energy.", "The lowest plasmon is taken as the first energy at which ε₁ rises through zero with an ε₂ under 2, or under 5 if that zero is sharp. The strongest peak of energy loss can lie far higher. Over 8 eV ε₁ often grazes zero, so the plasmon can be many eV wide, and another zero could have counted. Its energy hasn't been tested against measurement."], "values": {"unscreened_plasma_energy_of_free_electrons_eV": 3.15, "least_unscreened_plasma_energy_over_polarisations_eV": 2.54, "polarisation_of_plasmon_and_onset": "along c", "lowest_plasmon_eV": 16.87, "interband_onset_eV": null, "reflectance_percent": {"450 nm": 64, "550 nm": 65, "633 nm": 62, "650 nm": 60}, "permittivity_at_633_nm": {"ε1": 20, "ε2": 45}, "interband_ε2": {"0.5 eV": 23, "0.75 eV": 20, "1 eV": 20, "1.25 eV": 20, "1.5 eV": 30, "2 eV": 46, "3 eV": 21, "5 eV": 7.4}, "colour_CIELAB": {"L*": 84, "a*": -2, "b*": 0, "C*": 2}, "sunlight_absorbed_by_an_opaque_piece_percent": 41, "daylight_through_a_10_nm_film_percent": 9, "width_of_hyperbolic_range_eV": 0.0, "absorption_of_a_small_sphere_in_water_um2_per_um3": {"400 to 700 nm": 8.0, "700 to 1350 nm": 2.5}, "mean_interband_ε2_from_800_to_2500_nm": 22}, "structure": {"cell": {"a": 6.668, "c": 5.042}, "sites": [["Ni", "2c", "1/3", "2/3", 0], ["Ir", "1b", 0, 0, 0.5], ["Sb", "6k", 0.3537, 0, 0.261]], "relaxed_in": "r²SCAN", "starting_structure": "a calculated one from the Alexandria database"}, "ground_state": {"method": "r²SCAN", "program": "dft", "energy_above_hull_meV_per_atom": 69, "magnetic_order": "none"}, "notes_on_the_results": {"notes": ["The free electrons' plasma energy is 3.15 eV (2.5 across c and 4.1 along c). The plasmon is given for light polarised along c, where the crystal conducts best. That polarisation's ε₁ first rises through zero at 0.79 eV, but with an ε₂ of 15 that is too damped to count as a plasmon. The lowest zero that is sharp, or has little loss, is the plasmon at 16.87 eV.", "Up to 8 eV, the mean ε₂ of the transitions between bands has a local peak of 45 at 2.1 eV. For light polarised along c, the ε₂ of the transitions between bands is already over 1 at 0.3 eV, the lowest energy that is looked at, so no onset is given. A clear window, in which it stays under 1 just above the plasmon, is looked for only where the plasmon lies under 5 eV.", "At 633 nm, depending on the polarisation, it reflects 64% across c and 57% along c, a contrast of 7 points.", "The absorption of a small sphere of it in water has no strong, clear peak between 0.5 and 5 eV, but rises to 73 μm² per μm³ by 5 eV. The sphere's plasmon needs ε₁ near −3.5 and a small ε₂.", "From 0.38 eV to 0.79 eV, ε₁ is negative for one polarisation and positive for another, and that is the widest of several such stretches. But to count as hyperbolic it has to be larger in size than ε₂ in both, and no such range is 0.05 eV wide. Within that stretch it comes nearest at 0.64 eV, where ε is 23 + 26i across c and −18 + 20i along c."]}, "run_times": {"this_property": ["r²SCAN single point with independent-particle optics (9 atoms, 324 k-points, 144 bands, k·p interpolation between the k-points): 82 s on 4 vCPUs (AMD EPYC)."]}}